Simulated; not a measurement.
{"material": "amorphous SiO₂/largely crystalline HfO₂ with an oxide layer of 75% Dy and 25% Ge", "family": "dipole layers between amorphous silica and largely crystalline hafnia", "design": {"dopant": "Ge", "codopant": "Dy", "share": 75}, "added_cations_1e14_per_cm2": {"Dy": 5.44, "Ge": 1.81}, "method": "Learned potentials made this structure. NEP89 quenched the two films, and PET-MAD relaxed them, and then, with every mass set to 25 u, melted the middle of the stack at 5000 K, held it at 3200 K for 4.5 ps, cooled it to 1400 K in 9 ps and then to 100 K, and relaxed it. r²SCAN in our DFT code at 500 eV (PAW, Γ point, dipole correction) then relaxed it for up to 12 steps, towards 0.12 eV/Å. Atoms tagged 0 stayed where the potentials put them, and those tagged 2 moved as one body. The undoped stacks' and crystalline oxides' values were calculated beforehand in our DFT code, with the same PAW files. A threshold shift is the vacuum step of a blank, which is the same stack with a layer of HfO₂, less this stack's. The learned potential is poor for open 4f shells, so it melted Y in place of Dy, and only the DFT relaxation tells the two apart. There Dy is trivalent, with its 4f electrons held in the core, so their levels are left out of the gap.", "check_against_measurements": "This method missed its check: for six elements, differences between mean shifts were 0.32 V off, where 0.25 was allowed and predicting no change gives 0.44. That supports a large change's direction, and not its size. The other quantities are unchecked. Measured with Dy alone, in other stacks: about −0.25 V from a 1 nm cap, of which an unknown share reached the interface (Van Elshocht et al., Journal of Vacuum Science and Technology B 27, 209, 2009). No measured shift was compared for Ge.", "limits": "There is no silicon channel, gate metal or fixed charge, and the layer was put at the interface by hand. The potentials have no explicit long-range electrostatics. PET-MAD's energies favour large dipoles more than r²SCAN's do, so it probably exaggerates differences between layers. The slab's free faces can set its gap. The melt's height is fixed by an assumed volume for each oxide, which the added thickness mostly repeats.", "note": "This is one small glass. Its step scatters from glass to glass by 0.6 to 1.2 V, depending on the layer, so only the mean of many is a prediction. A state's shares are as our DFT code divides it among the atoms, and another division would give other shares.", "caution": "Some of these results are doubtful; see the notes after them.", "zero_of_the_shifts": "The blank only adds HfO₂ to HfO₂, which should shift nothing, yet its vacuum step lies 0.26 ± 0.05 V from that of the stack with no layer, for an unknown cause. So the zero of these shifts is unsure by about that much, and those from the blank were mostly more negative than the measured ones.", "threshold_shift_of_all_cells_V": {"mean": -0.312, "standard_error": 0.073, "cells": 125, "mean_from_the_stack_with_no_layer": -0.043}, "r2SCAN": {"vacuum_step_hafnia_less_silica_eV": -0.534, "slab_gap_eV": 4.093, "highest_filled_state_shares": {"Si": 0.0, "O": 0.95, "Hf": 0.05, "Dy": 0.0, "Ge": 0.0}, "lowest_empty_state_shares": {"Si": 0.05, "O": 0.61, "Hf": 0.11, "Dy": 0.17, "Ge": 0.05}, "threshold_shift_V": -0.992, "largest_force_left_eV_per_angstrom": 0.088, "dopants": {"Dy": {"effective_coordination_number": 5.08, "oxygen_bond_angstrom": 2.247, "share_of_its_oxygens_on_Si": 0.28, "share_of_its_oxygens_on_Hf": 0.64}, "Ge": {"effective_coordination_number": 3.96, "oxygen_bond_angstrom": 1.756, "share_of_its_oxygens_on_Si": 0.38, "share_of_its_oxygens_on_Hf": 0.38}}, "Si_O_Si_bridges": 42, "oxygens_on_one_Si": 12, "O_O_bonds": 0}, "structure_from_the_learned_potentials": {"cell_angstrom": [10.5, 10.5, 29.0], "elements": "Si Si O O Si O Si O Si Si O O O O O O Si O O Si O O Si O O O O O Si O O O O Si O O Si Si O O Si O Si Si O O Si Si O O O O O O Si O O O O O O O Si O O Si O Si Si O O Si O O O Hf Hf O Hf Hf O Hf Hf O O O O O O Hf O O O O O O O O O Hf Hf O O O Hf Hf O O O Hf O O O O Hf O Hf O O Hf Hf O Hf Hf Hf Hf O O O O O Hf O Hf O O O O O Hf O O O Hf Dy Dy O O O O O O O O Dy O Ge O Dy O O Dy Ge O Dy", "tags": "101011110001111000100001101100000001100111100011101010011100011000010001112212221112122122111221222121121112122221211122121121211122221121211122111111111111111111111", "positions_angstrom": [[2.709, 6.67, 12.738], [3.743, 7.962, 6.047], [8.835, 9.744, 15.093], [6.683, 7.696, 7.942], [10.182, 7.365, 11.989], [1.326, 7.799, 9.408], [7.171, 0.182, 11.737], [2.663, 5.552, 9.019], [7.82, 4.75, 7.1], [2.595, 2.684, 7.377], [5.491, 1.182, 6.214], [2.316, 10.37, 13.129], [8.013, 4.591, 13.665], [8.647, 0.727, 11.305], [4.095, 1.092, 10.469], [7.615, 5.301, 8.619], [2.109, 6.927, 8.357], [10.08, 1.79, 8.213], [6.065, 6.646, 10.37], [6.416, 6.373, 8.827], [4.412, 10.348, 8.176], [3.906, 3.559, 7.696], [4.159, 0.345, 6.639], [7.351, 9.41, 12.731], [6.484, 1.37, 12.631], [9.396, 4.462, 6.937], [4.16, 2.364, 13.453], [6.269, 10.229, 10.464], [6.806, 7.455, 6.331], [1.114, 6.364, 7.225], [6.284, 1.548, 8.71], [2.072, 2.208, 8.813], [2.573, 7.153, 5.195], [4.028, 4.717, 8.817], [5.128, 5.672, 8.164], [9.762, 8.288, 10.69], [10.476, 8.675, 9.277], [6.64, 1.864, 7.145], [7.368, 5.939, 6.075], [5.564, 5.432, 12.569], [9.781, 1.73, 11.903], [3.532, 7.764, 13.668], [8.241, 8.809, 13.93], [9.496, 8.738, 6.403], [3.752, 9.564, 5.747], [1.523, 3.654, 6.703], [5.459, 1.454, 13.881], [0.73, 1.313, 9.219], [4.555, 4.394, 10.33], [0.493, 5.216, 5.007], [9.518, 5.883, 11.841], [6.892, 3.44, 6.868], [0.037, 4.281, 13.75], [9.544, 8.254, 7.964], [1.056, 6.641, 5.633], [1.26, 7.247, 12.28], [0.601, 10.192, 9.2], [10.418, 1.35, 13.304], [3.296, 7.754, 7.612], [2.926, 1.389, 6.486], [8.011, 1.134, 6.747], [9.229, 3.247, 11.73], [4.93, 5.775, 11.164], [10.473, 7.84, 5.45], [5.292, 7.533, 5.715], [9.605, 1.288, 6.719], [10.063, 10.273, 6.337], [5.223, 0.543, 9.462], [0.107, 3.94, 5.999], [7.954, 8.522, 5.86], [10.096, 2.412, 5.611], [9.326, 4.522, 12.721], [3.417, 1.892, 16.33], [5.705, 9.486, 20.192], [1.897, 4.168, 22.176], [8.616, 0.667, 23.558], [4.744, 0.328, 16.486], [4.615, 7.672, 21.982], [3.37, 0.669, 23.567], [6.03, 2.418, 22.457], [5.643, 7.634, 18.271], [2.264, 8.826, 17.534], [2.162, 2.59, 17.753], [9.867, 4.171, 21.971], [0.47, 2.359, 20.378], [9.866, 0.67, 21.975], [4.666, 2.422, 23.934], [8.494, 8.107, 18.344], [4.615, 0.672, 21.979], [0.783, 5.919, 22.457], [1.222, 3.034, 15.727], [8.675, 5.626, 19.803], [8.577, 3.027, 19.211], [9.864, 7.67, 21.972], [1.896, 7.671, 22.177], [3.276, 9.494, 15.813], [9.914, 2.421, 23.931], [7.474, 9.42, 23.981], [7.473, 5.915, 23.986], [6.876, 9.359, 18.361], [6.03, 9.419, 22.459], [9.804, 5.532, 16.122], [6.441, 4.166, 17.955], [2.223, 2.419, 23.993], [9.815, 7.459, 19.771], [10.056, 0.719, 19.543], [2.901, 7.032, 16.97], [2.224, 9.42, 23.992], [0.883, 4.18, 18.324], [3.368, 7.669, 23.569], [7.145, 0.669, 22.166], [4.616, 4.176, 21.982], [1.895, 0.669, 22.179], [3.798, 5.722, 19.333], [0.783, 2.418, 22.461], [5.978, 2.498, 20.363], [6.6, 5.805, 14.121], [6.039, 5.976, 20.414], [9.915, 9.415, 23.932], [8.619, 7.665, 23.558], [10.122, 4.142, 19.857], [7.472, 2.416, 23.98], [4.657, 0.985, 19.78], [4.536, 7.522, 19.919], [0.782, 9.418, 22.46], [2.051, 5.902, 18.451], [7.146, 4.169, 22.167], [9.153, 2.61, 15.904], [7.468, 7.543, 14.649], [3.216, 2.198, 19.368], [7.142, 7.667, 22.174], [3.368, 4.169, 23.568], [9.914, 5.916, 23.929], [8.618, 4.166, 23.556], [0.732, 5.943, 20.299], [0.669, 1.123, 17.902], [4.665, 5.92, 23.943], [0.502, 7.335, 18.128], [2.222, 5.92, 23.988], [6.961, 4.298, 19.837], [3.673, 10.232, 18.204], [6.021, 1.812, 15.365], [4.667, 9.421, 23.938], [6.028, 5.916, 22.465], [9.623, 7.726, 16.401], [0.002, 0.738, 15.454], [3.105, 4.446, 17.167], [8.389, 0.372, 18.514], [0.597, 1.695, 10.815], [4.908, 10.408, 14.173], [0.66, 9.283, 16.35], [9.573, 8.085, 13.302], [5.851, 1.011, 18.147], [0.116, 9.389, 20.145], [2.732, 1.571, 11.94], [3.593, 6.643, 11.36], [3.392, 9.433, 14.072], [5.316, 5.06, 15.35], [7.487, 2.27, 17.31], [2.694, 8.036, 19.4], [6.329, 9.576, 16.547], [3.338, 3.869, 15.009], [10.234, 3.982, 15.484], [2.693, 5.276, 13.501], [4.963, 5.715, 17.384]]}, "structure_after_r2SCAN": {"cell_angstrom": [10.5, 10.5, 29.0], "elements": "Si Si O O Si O Si O Si Si O O O O O O Si O O Si O O Si O O O O O Si O O O O Si O O Si Si O O Si O Si Si O O Si Si O O O O O O Si O O O O O O O Si O O Si O Si Si O O Si O O O Hf Hf O Hf Hf O Hf Hf O O O O O O Hf O O O O O O O O O Hf Hf O O O Hf Hf O O O Hf O O O O Hf O Hf O O Hf Hf O Hf Hf Hf Hf O O O O O Hf O Hf O O O O O Hf O O O Hf Dy Dy O O O O O O O O Dy O Ge O Dy O O Dy Ge O Dy", "tags": "101011110001111000100001101100000001100111100011101010011100011000010001112212221112122122111221222121121112122221211122121121211122221121211122111111111111111111111", "positions_angstrom": [[2.669, 6.861, 12.701], [3.743, 7.962, 6.047], [8.729, 9.858, 15.073], [6.683, 7.696, 7.942], [10.12, 7.458, 11.989], [1.309, 7.803, 9.391], [7.137, 0.271, 11.703], [2.655, 5.544, 9.003], [7.82, 4.75, 7.1], [2.595, 2.684, 7.377], [5.491, 1.182, 6.214], [2.379, 10.663, 12.889], [7.953, 4.619, 13.611], [8.602, 0.803, 11.221], [4.118, 1.239, 10.402], [7.615, 5.301, 8.619], [2.109, 6.927, 8.357], [10.08, 1.79, 8.213], [6.047, 6.662, 10.359], [6.416, 6.373, 8.827], [4.412, 10.348, 8.176], [3.906, 3.559, 7.696], [4.159, 0.345, 6.639], [7.295, 9.511, 12.705], [6.483, 1.498, 12.566], [9.396, 4.462, 6.937], [4.192, 2.595, 13.381], [6.214, 10.251, 10.469], [6.806, 7.455, 6.331], [1.114, 6.364, 7.225], [6.284, 1.548, 8.71], [2.072, 2.208, 8.813], [2.573, 7.153, 5.195], [4.028, 4.717, 8.817], [5.128, 5.672, 8.164], [9.718, 8.351, 10.667], [10.469, 8.694, 9.276], [6.64, 1.864, 7.145], [7.368, 5.939, 6.075], [5.498, 5.543, 12.588], [9.726, 1.791, 11.877], [3.454, 8.032, 13.558], [8.168, 8.912, 13.909], [9.496, 8.738, 6.403], [3.752, 9.564, 5.747], [1.523, 3.654, 6.703], [5.461, 1.65, 13.817], [0.721, 1.32, 9.234], [4.508, 4.44, 10.358], [0.493, 5.216, 5.007], [9.45, 5.981, 11.833], [6.892, 3.44, 6.868], [-0.003, 4.397, 13.707], [9.544, 8.254, 7.964], [1.056, 6.641, 5.633], [1.204, 7.384, 12.236], [0.606, 10.204, 9.19], [10.249, 1.414, 13.32], [3.296, 7.754, 7.612], [2.926, 1.389, 6.486], [8.011, 1.134, 6.747], [9.226, 3.326, 11.677], [4.883, 5.849, 11.17], [10.473, 7.84, 5.45], [5.292, 7.533, 5.715], [9.605, 1.288, 6.719], [10.063, 10.273, 6.337], [5.21, 0.57, 9.452], [0.107, 3.94, 5.999], [7.954, 8.522, 5.86], [10.096, 2.412, 5.611], [9.28, 4.596, 12.682], [3.41, 2.18, 16.312], [5.621, 9.765, 20.139], [1.795, 4.458, 22.122], [8.515, 0.956, 23.504], [4.659, 0.564, 16.408], [4.513, 7.962, 21.928], [3.268, 0.959, 23.513], [5.929, 2.708, 22.403], [5.561, 7.906, 18.226], [2.175, 9.091, 17.457], [2.093, 2.842, 17.712], [9.766, 4.461, 21.917], [0.392, 2.639, 20.321], [9.764, 0.959, 21.921], [4.564, 2.712, 23.88], [8.412, 8.375, 18.296], [4.514, 0.962, 21.925], [0.682, 6.209, 22.403], [1.18, 3.253, 15.702], [8.6, 5.91, 19.758], [8.5, 3.296, 19.179], [9.763, 7.96, 21.918], [1.794, 7.96, 22.123], [3.105, 9.821, 15.682], [9.812, 2.711, 23.877], [7.372, 9.71, 23.927], [7.372, 6.204, 23.932], [6.785, 9.626, 18.288], [5.929, 9.709, 22.405], [9.739, 5.749, 16.03], [6.357, 4.449, 17.934], [2.121, 2.709, 23.939], [9.738, 7.738, 19.719], [9.96, 1.014, 19.476], [2.841, 7.306, 16.902], [2.122, 9.709, 23.938], [0.812, 4.433, 18.27], [3.266, 7.959, 23.515], [7.044, 0.958, 22.112], [4.514, 4.466, 21.928], [1.794, 0.959, 22.125], [3.713, 6.007, 19.278], [0.681, 2.708, 22.407], [5.906, 2.767, 20.295], [6.59, 5.875, 14.11], [5.948, 6.259, 20.358], [9.813, 9.705, 23.878], [8.518, 7.955, 23.504], [10.052, 4.417, 19.806], [7.371, 2.706, 23.926], [4.603, 1.261, 19.726], [4.448, 7.814, 19.865], [0.68, 9.708, 22.406], [1.972, 6.172, 18.389], [7.044, 4.459, 22.113], [9.082, 2.842, 15.91], [7.401, 7.637, 14.613], [3.139, 2.438, 19.327], [7.041, 7.956, 22.12], [3.266, 4.458, 23.514], [9.813, 6.206, 23.874], [8.517, 4.456, 23.502], [0.653, 6.217, 20.242], [0.608, 1.365, 17.849], [4.564, 6.209, 23.889], [0.414, 7.58, 18.071], [2.121, 6.209, 23.934], [6.897, 4.594, 19.806], [3.597, 10.474, 18.113], [6.016, 2.016, 15.296], [4.566, 9.711, 23.884], [5.927, 6.206, 22.411], [9.524, 7.932, 16.374], [-0.186, 0.925, 15.478], [3.034, 4.715, 17.121], [8.327, 0.655, 18.386], [0.566, 1.741, 10.813], [4.866, 10.624, 14.123], [0.538, 9.503, 16.312], [9.512, 8.201, 13.289], [5.781, 1.229, 18.077], [-0.004, 9.682, 20.082], [2.795, 1.908, 11.81], [3.557, 6.744, 11.321], [3.322, 9.708, 13.947], [5.289, 5.207, 15.346], [7.388, 2.557, 17.299], [2.599, 8.3, 19.323], [6.216, 9.779, 16.479], [3.318, 4.067, 14.99], [10.184, 4.18, 15.452], [2.659, 5.492, 13.502], [4.874, 5.988, 17.343]]}, "notes_on_the_results": {"known_limit": "Where our DFT code holds a lanthanide's 4f shell in the core, it uses pslibrary's PAW files with an added f projector. That projector was set by agreement with VASP, so a repeat in VASP isn't wholly independent. "}, "run_times": ["melt and quench of 2 cells with the learned potential PET-MAD, 64 runs (165 atoms): 2,456 to 5,057 s each on 4 vCPUs (AMD EPYC, Intel Xeon).", "r²SCAN relaxation in our DFT code, 128 runs (165 atoms): 150 to 1,393 s each on 16 vCPUs (AMD EPYC, Intel Xeon).", "HSE06 single point in our DFT code, 3 runs (165 atoms): 461 to 1,679 s each on 16 vCPUs (AMD EPYC, Intel Xeon)."]}